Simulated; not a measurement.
{"formula": "Tl3Mg2CoF9", "space_group": "P-3m1", "property": "refractive index and optical absorption", "method": {"name": "r²SCAN+U by independent particles, moved to HSE06's gap, without excitons, local fields, phonons or spin–orbit coupling", "program": "dft", "known_error": "We have no test on magnets, and in our tests on 54 other crystals with direct gaps over 1.2 eV, it missed the refractive index measured below the gap by 3% on average."}, "notes": ["In a magnet one shift for all transitions is crude, and those within an ion's own shell, which colour many such crystals, are missing. If p, d or f levels of Tl form a band edge, spin–orbit coupling mixes them, which can brighten a weak or forbidden transition, though not one that parity forbids.", "The onsets share the error of HSE06's gap. In our tests on 44 magnetic insulators of 3d metals, HSE06 missed the measured gap, mostly an edge of absorption, by 0.7 eV on average, and was usually too wide.", "The remaining notes are on the crystal's structure and ground state.", "In our tests on five chlorides and bromides, the gap in r²SCAN with a U was up to 1.5 eV too narrow. We have tested no fluoride, whose gap may be several eV too narrow.", "r²SCAN+U can choose the wrong magnetic order, or give one to a crystal that really has none."], "caution": "The crystal's structure or ground state is in some doubt; see the notes after the results.", "values": {"refractive_index_at_long_wavelengths": 1.76, "electronic_permittivity": 3.11, "refractive_index_at_589_nm": 1.79, "birefringence_at_long_wavelengths": 0.0, "birefringence_at_589_nm": 0.0, "abbe_number": 39, "onset_of_direct_absorption_at_1_per_μm_eV": 5.68, "onset_above_band_gap_eV": 0.68, "onset_of_direct_absorption_at_10_per_μm_eV": 5.79, "direct_absorption_at_589_nm_per_μm": 0, "efficiency_of_an_ideal_solar_cell_0.5_μm_thick_by_direct_absorption_percent": 0.0}, "structure": {"cell": {"a": 5.798, "c": 7.095}, "sites": [["Tl", "1a", 0, 0, 0], ["Tl", "2d", "1/3", "2/3", 0.3366], ["Mg", "2d", "1/3", "2/3", 0.8375], ["Co", "1b", 0, 0, 0.5], ["F", "3e", 0.5, 0, 0], ["F", "6i", 0.1693, 0.8307, 0.6694]], "relaxed_in": "r²SCAN+U (U = 2.3 eV on Co)", "starting_structure": "a calculated one from the Alexandria database"}, "ground_state": {"method": "r²SCAN+U", "program": "dft", "energy_above_hull_meV_per_atom": 1, "magnetic_order": "antiferromagnetic", "kind_of_order_is_decided_in_this_method": false}, "notes_on_the_results": {"notes": ["Every transition is moved up by 1.11 eV, which makes the least direct gap 5.01 eV, as in HSE06. That is also its band gap.", "The transition across r²SCAN+U's least direct gap is forbidden or nearly so: its Kane energy 2|p|²/m is under 0.01 eV. The first transition at that point whose mean Kane energy is 1 eV or more lies 2.11 eV higher.", "Direct absorption that is under 1 per μm, but can still matter in a thick piece, begins at the least direct gap of 5.01 eV.", "Up to 12 eV, the mean ε₂, smoothed by 0.1 eV, has peaks of 4.1 at 7.5 eV, 3.5 at 8.5 eV and 6.9 at 9.6 eV.", "The remaining notes are on the crystal's structure and ground state.", "The magnetic order is undecided, since the lowest states are too close to rank with confidence.", "The gap depends on the order: in r²SCAN+U and on the same k-points, another state, with a net moment of 3.0 μB per formula unit, has a gap that is 0.06 eV narrower."]}, "run_times": {"this_property": ["HSE06 single point with band energies (30 atoms, 16 k-points, bands at 5 k-points, spin-polarised): 1.7 min on 16 vCPUs (AMD EPYC).", "r²SCAN+U single point with independent-particle optics (30 atoms, 144 k-points, 238 bands, k·p interpolation between the k-points, spin-polarised): 3.5 min on 16 vCPUs (AMD EPYC).", "r²SCAN+U single point with independent-particle optics (30 atoms, 144 k-points, 1 k-point for the optics, 62 empty bands, spin-polarised): 73 s on 16 vCPUs (AMD EPYC).", "Together these used 1.7 vCPU-hours."]}}